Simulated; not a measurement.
{"formula": "Zr2V3Si4", "space_group": "P2_1/c", "property": "orbital make-up of the electronic states", "method": {"name": "r²SCAN, with Löwdin's projections of the states", "program": "our DFT code", "known_error": "In our tests on 61 crystals, our DFT code and VASP agreed within 0.05 eV on a centre and 1 point on a share nine times in ten, but another choice of orbitals often changes a share by 10 to 60% of itself, and typically moves a centre by 0.1 eV, or by 0.3 for an early metal's d and 0.7 for a metal's p."}, "notes": ["Our DFT code projects the states on free atoms' orbitals, made orthogonal by Löwdin's method, and our own script averages over energy, so counts and shares are approximate.", "A shell's centre is the mean energy of the middle 80% of its filled states, over all its element's atoms, and its marks are the means around their 10% and 90% points. Its count includes its share of the bonds, so a formally empty shell has one too.", "Energies are from the Fermi level, and states are counted down to −17 eV. A shell may have gaps between its marks, so its centre is a mean and needn't be a level. Weight in a distant band can pull a mark far out, and the centre too.", "Densities of states are of both spins, and are converged to about 5%, except beside narrow peaks and in dips. Those at the Fermi level are averaged over about 0.1 eV, so beside a steep edge they take in its tail.", "The rest of the states lies in shells that aren't named, such as most elements' outer s, or in no orbital, as between the atoms. Most metals' empty p shells aren't projected on, so their neighbours' counts and shares take in part of that weight."], "values": {"filled_shells": {"Zr 4d": {"electrons_per_atom": 3.3, "centre_eV": -2.8, "lower_mark_eV": -7.0, "upper_mark_eV": -0.9}, "V 3d": {"electrons_per_atom": 4.1, "centre_eV": -2.07, "lower_mark_eV": -4.9, "upper_mark_eV": -0.6}, "Si 3p": {"electrons_per_atom": 3.0, "centre_eV": -3.76, "lower_mark_eV": -6.8, "upper_mark_eV": -2.1}}, "states_at_the_fermi_level_per_eV_per_atom": 0.47, "mean_states_per_eV_per_atom_in_ranges_from_the_fermi_level": {"−1.5 to 0 eV": 0.53, "−0.3 to 0 eV": 0.37, "0 to 0.3 eV": 0.59, "0 to 1.5 eV": 0.87}, "shares_at_the_fermi_level_percent": {"V 3d": 69, "Zr 4d": 19, "Si 3p": 7, "the rest": 5}, "states_at_the_fermi_level_per_eV_per_atom_of_its_element": {"Zr 4d": 0.4, "V 3d": 0.98, "Si 3p": 0.07}}, "structure": {"cell": {"a": 6.615, "b": 6.606, "c": 6.496, "beta": 109.48}, "sites": [["Zr", "4e", 0.3098, 0.1705, 0.4394], ["V", "2a", 0, 0, 0], ["V", "4e", 0.2462, 0.6708, 0.2526], ["Si", "4e", 0, 0.1281, 0.6305], ["Si", "4e", 0.4188, 0.5423, 0.6394]], "relaxed_in": "r²SCAN", "starting_structure": "a calculated one from the Alexandria database"}, "ground_state": {"method": "r²SCAN", "program": "our DFT code", "energy_above_hull_meV_per_atom": 0, "magnetic_order": "none"}, "notes_on_the_results": {"notes": ["Within 1.5 eV of the Fermi level the density of states, per eV and atom and averaged over about 0.1 eV, is highest (1.21) at +1.40 eV. Within 1.5 eV of the Fermi level it is lowest (0.18) at −0.35 eV."]}, "run_times": {"this_property": ["Our DFT code, r²SCAN single point with density of states (18 atoms, 6×6×6 k-mesh, 1,210-point k-mesh for the density of states): 85 s on 16 vCPUs (AMD EPYC)."]}}